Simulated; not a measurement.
{"formula": "C16H30N4O2S2", "space_group": "P-1", "property": "relaxed structure and formation energy", "method": {"name": "r²SCAN+rVV10", "program": "dft", "known_error": "On molecular and organic crystals with hydrogen in our tests, none with a Hubbard U, it put 14 formation energies 0.1 eV per atom below their measured enthalpies, and made volumes 5% too small, on average. Its competing phases and elements may have used any of our builds. Put on one zero, their energies agreed within 0.13 meV per atom in nine of ten, but about one magnetic run in fifty ended in another state."}, "notes": ["A learned potential took the relaxation's first steps, and DFT finished it. No distortion of lower symmetry was looked for, except any that an order of spins or orbitals brings, so the crystal may be unstable against one.", "The hull is built from a list of measured and predicted phases of these elements, in the same method. Most of those were relaxed by a learned potential and then loosely by DFT, which in a few left the potential's cell as it was.", "The formation energy leaves out zero-point energy, which matters with so much hydrogen, and in our tests those of compounds rich in N–H bonds lay 0.06 to 0.19 eV per atom below their measured enthalpies.", "The cohesive energy is relative to free atoms, and not to free molecules.", "An organic compound can lie far above the hull and still keep, since its bonds change only over high barriers.", "The groups are judged by their atoms' distances, and leave out bonds to metals.", "A label such as C1 counts that element's sites, in the structure's order.", "The formation energy is relative to graphite, H₂ molecules, O₂ molecules, N₂ molecules and orthorhombic S₈.", "Our list of phases has no other structure of this formula, so none was compared.", "In a crystal of molecules, the gap in r²SCAN+rVV10 was typically 35 to 45% narrower than by G₀W₀ in our tests."], "values": {"formation_energy_eV_per_atom": -0.21, "energy_above_hull_meV_per_atom": 122, "cohesive_energy_eV_per_atom": 4.37, "band_gap_eV": 2.93, "gap_is_direct": false, "least_direct_gap_eV": 3.03, "density_g_per_cm3": 1.36, "volume_Å3_per_atom": 8.48, "magnetic_order": "none", "covalent_groups_of_non_metals_per_formula_unit": {"C16H30N4O2S2": 1}, "dimensions_of_bonding": 0, "is_polar": false, "nearest_neighbours_Å": {"H–N": 1.02, "C–H": 1.09, "C–O": 1.23, "C–N": 1.34, "C–S": 1.67}, "neighbours": {"C1 and C5": "2 H at 1.09 to 1.10 Å (107° apart) and 2 C at 1.51 to 1.52 Å (C–C–C 112 to 113°)", "C2": "1 O at 1.23 Å, 1 N at 1.36 Å and 1 C at 1.51 Å", "C3": "2 N at 1.34 and 1.41 Å (113° apart) and 1 S at 1.67 Å", "C4 and C7": "3 H at 1.09 Å and 1 C at 1.52 Å", "C6 and C8": "2 H at 1.09 Å (107 to 108° apart), 1 N at 1.46 to 1.47 Å and 1 C at 1.52 Å (N–C–C 112 to 113°)", "H1, H2, H3, H4, H5, H6, H7, H8, H9, H10, H11, H12, H14 and H15": "1 C at 1.09 to 1.10 Å", "H13": "1 N at 1.02 Å, facing 1 O at 1.88 Å (N–H···O 169°)", "O": "1 C at 1.23 Å", "N1": "1 H at 1.02 Å and 2 C at 1.36 and 1.41 Å (C–N–C 127°)", "N2": "3 C (1 at 1.34, 1 at 1.46 and 1 at 1.47 Å)", "S": "1 C at 1.67 Å"}, "lowest_mixture_of_other_formulas": [{"formula": "(NH4)2S", "space_group": "Fm-3m", "share_of_atoms": 0.407, "formation_energy_eV_per_atom": -0.377, "structure_is_from": "OQMD"}, {"formula": "C", "share_of_atoms": 0.25}, {"formula": "CH4", "space_group": "I-43m", "share_of_atoms": 0.232, "formation_energy_eV_per_atom": -0.258, "structure_is_from": "the Materials Project"}, {"formula": "H2O", "space_group": "R-3", "share_of_atoms": 0.111, "formation_energy_eV_per_atom": -1.067, "structure_is_from": "the Materials Project"}], "energy_above_that_mixture_meV_per_atom": 122}, "structure": {"cell": {"a": 4.8, "b": 6.289, "c": 15.396, "alpha": 86.06, "beta": 86.8, "gamma": 81.42}, "sites": [["C", "2i", 0.0224, 0.3898, 0.4809], ["C", "2i", 0.0704, 0.1582, 0.6213], ["C", "2i", 0.1671, 0.066, 0.777], ["C", "2i", 0.2145, 0.6548, 0.935], ["C", "2i", 0.2117, 0.2206, 0.5349], ["C", "2i", 0.3366, 0.8605, 0.909], ["C", "2i", 0.3987, 0.6161, 0.7123], ["C", "2i", 0.4521, 0.2406, 0.2361], ["H", "2i", 0.0021, 0.6654, 0.9116], ["H", "2i", 0.1157, 0.4021, 0.4146], ["H", "2i", 0.1817, 0.6649, 0.524], ["H", "2i", 0.2018, 0.632, 1.0058], ["H", "2i", 0.2103, 0.9977, 0.9386], ["H", "2i", 0.2575, 0.073, 0.4994], ["H", "2i", 0.2558, 0.5312, 0.7548], ["H", "2i", 0.2767, 0.7097, 0.6615], ["H", "2i", 0.3421, 0.5129, 0.9087], ["H", "2i", 0.3185, 0.3395, 0.1894], ["H", "2i", 0.3136, 0.1506, 0.2781], ["H", "2i", 0.4136, 0.2732, 0.5452], ["H", "2i", 0.4543, 0.1223, 0.6751], ["H", "2i", 0.4458, 0.505, 0.3177], ["H", "2i", 0.4471, 0.1512, 0.0702], ["O", "2i", 0.181, 0.8618, 0.3736], ["N", "2i", 0.2446, 0.1166, 0.6891], ["N", "2i", 0.3475, 0.9087, 0.8148], ["S", "2i", 0.1147, 0.7965, 0.1734]], "relaxed_in": "r²SCAN+rVV10", "before_relaxation": {"source": "a measured one from the Crystallography Open Database", "space_group": "P-1", "cell": {"a": 4.829, "b": 6.398, "c": 15.661, "alpha": 85.53, "beta": 86.98, "gamma": 81.89}, "sites": [["C", "2i", 0.0228, 0.3918, 0.4818], ["C", "2i", 0.0684, 0.1653, 0.6215], ["C", "2i", 0.1625, 0.0775, 0.7751], ["C", "2i", 0.2042, 0.6757, 0.9351], ["C", "2i", 0.2095, 0.2253, 0.5359], ["C", "2i", 0.3247, 0.8777, 0.9065], ["C", "2i", 0.393, 0.632, 0.7133], ["C", "2i", 0.4626, 0.2262, 0.2355], ["H", "2i", 0.0153, 0.6844, 0.9138], ["H", "2i", 0.1089, 0.4054, 0.4232], ["H", "2i", 0.1612, 0.6571, 0.5227], ["H", "2i", 0.1955, 0.6576, 0.9978], ["H", "2i", 0.209, 0.9981, 0.9329], ["H", "2i", 0.259, 0.097, 0.5038], ["H", "2i", 0.2676, 0.5564, 0.7516], ["H", "2i", 0.2842, 0.7186, 0.669], ["H", "2i", 0.3239, 0.5546, 0.912], ["H", "2i", 0.3372, 0.3154, 0.195], ["H", "2i", 0.3458, 0.1433, 0.275], ["H", "2i", 0.3852, 0.2808, 0.5462], ["H", "2i", 0.4206, 0.1301, 0.6757], ["H", "2i", 0.4661, 0.4704, 0.3138], ["H", "2i", 0.4838, 0.1331, 0.0724], ["O", "2i", 0.1802, 0.8544, 0.3733], ["N", "2i", 0.2414, 0.1256, 0.6878], ["N", "2i", 0.3359, 0.9207, 0.8132], ["S", "2i", 0.1131, 0.7829, 0.1778]]}}, "measured": ["Measured at 100 K: a = 4.829 Å, b = 6.398 Å, c = 15.661 Å, α = 85.53°, β = 86.98° and γ = 81.89° (Stockmann et al., Acta Crystallographica C, 2008; COD 2016529). The relaxed volume is 4.0% smaller. In the measured cell, the relaxed fractional coordinates put every atom but H within 0.14 Å of its measured place, and every H within 0.28 Å. A measured place of H is often rough, above all where it was found with X-rays, which hardly see H and put it too near the atom that it is bonded to."], "notes_on_the_results": {"notes": ["The strongest bonds, judged by their lengths, form separate C₁₆H₃₀O₂N₄S₂ groups, and the shortest contact between those is H–O at 1.88 Å. Between atoms other than H it is O–N at 2.89 Å.", "No moments survive from a start with parallel spins.", "The band gap is indirect, from the zone-boundary point k = (0.5, 0, 0) to the zone-boundary point k = (0.5, 0.5, 0.5). The least direct gap lies at the zone-boundary point k = (0.5, 0, 0.5). Here k is in the reciprocal axes of the conventional cell."]}, "run_times": {"relaxation_and_ground_state": ["The learned potential PET-MAD, first guess at the structure, which DFT may not use (54 atoms): 38 s on 4 vCPUs (AMD EPYC).", "r²SCAN+rVV10 single point (54 atoms, 24 k-points, spin-polarised): 12 s on 16 vCPUs (AMD EPYC).", "r²SCAN+rVV10 relaxation, 2 runs (54 atoms): 20 s (96 k-points, 2 steps) and 34 s (24 k-points, 16 steps) on 16 vCPUs (AMD EPYC).", "r²SCAN+rVV10 single point with band energies, 2 runs (54 atoms, 24 k-points): 18 s (bands at 79 k-points) and 19 s (bands at 66 k-points) on 16 vCPUs (AMD EPYC).", "Together these used 30 vCPU-minutes."]}}